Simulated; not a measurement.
{"formula": "Gd3Ga5O12", "space_group": "Ia-3d", "property": "sound speeds, the Debye temperature, and rough estimates of the thermal conductivity", "method": {"name": "Christoffel's equation for sound, starting from the crystal as relaxed in vdW-DF2", "program": "VASP 6.6.1", "run_in": "vdW-DF2", "by_quantity": ["Debye temperature, longitudinal speed of sound, transverse speed of sound: vdW-DF2, from the elastic constants"], "in_general": "The elastic constants, from strained cells in the ground state's own method, give the speeds and the Debye temperature. Cahill's model gives the conductivity of a glass, and Slack's formula a rough one for the crystal, with no scattering calculated and the anharmonicity guessed from Poisson's ratio. In our test on 51 measured crystals, with r²SCAN's elastic constants, Slack's was typically off by a factor of 2.6, either way. The ground state's own program gives the stresses. Our own scripts fit the elastic constants to them, and apply the published formulas."}, "values": {"longitudinal_sound_speed_of_a_polycrystal_in_km/s": 5.99, "shear_sound_speed_of_a_polycrystal_in_km/s": 3.33, "Debye_mean_of_the_sound_speeds_in_km/s": 3.71, "highest_sound_speed_in_any_direction_in_km/s": 6.05, "lowest_sound_speed_in_any_direction_in_km/s": 3.22, "acoustic_impedance_of_a_polycrystal_in_MRayl": 39.1, "Debye_temperature_from_the_elastic_constants_in_K": 471, "least_lattice_thermal_conductivity_at_300_K_by_Cahill's_model_in_W/(m_K)": 1.1, "lattice_thermal_conductivity_at_300_K_by_Slack's_formula_in_W/(m_K)": 2.6}, "structure": {"cell": {"a": 12.729}, "sites": [["Gd", "24c", 0.125, 0, 0.25], ["Ga", "16a", 0, 0, 0], ["Ga", "24d", 0.375, 0, 0.25], ["O", "96h", 0.0278, 0.0543, 0.6502]], "relaxed_in": "vdW-DF2", "starting_structure": "a measured one from the Crystallography Open Database"}, "notes_on_the_results": {"notes": ["Sound, from the elastic constants by VASP's vdW-DF2: in a polycrystal 5.99 km/s lengthwise and 3.33 in shear, from a bulk modulus of 137 GPa, a shear modulus of 72.5 GPa and a density of 6.52 g/cm³. Its acoustic impedance is 39.1 MRayl.", "The three waves' speeds in km/s are 5.91, 3.41 and 3.41 along a. Over all directions they range from 3.22 to 6.05.", "Debye temperature: 471 K, from a mean speed of 3.71 km/s, which is over the single crystal's directions and weights the slowest waves most.", "Cahill's model gives 1.10 W/(m K) at 300 K for the conductivity that its lattice would have as a glass, which is roughly the least that it could have.", "Slack's formula gives 2.6 W/(m K) at 300 K, for 80 atoms in the primitive cell and a Grüneisen parameter of 1.63, which is only guessed from Poisson's ratio, 0.28. No scattering of phonons was calculated."]}, "run_times": {"this_calculation": ["The learned potential PET-OMat, finite-difference Hessian to precondition DFT's relaxation, 5 runs (80 atoms): 19 to 35 s each on 4 vCPUs (AMD EPYC), summing to 2.6 min.", "VASP, vdW-DF2 relaxation in a fixed cell for the elastic constants, 5 runs (80 atoms, 3×3×3 k-mesh, spin-polarised): from 64 min (2 steps) to 3.2 h (5 steps) on 32 vCPUs, summing to 12 h.", "Together these used 370 vCPU-hours."]}}